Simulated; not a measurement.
{"formula": "CaNiPt", "space_group": "Imma", "property": "magnetic ground state among collinear orders", "method": {"name": "r²SCAN", "program": "dft", "known_error": "On metals of V to Ni other than oxides and halides in our tests, it told rightly whether a magnet has a net moment or is an antiferromagnet in 82 of 96, made strong magnets' net moments 14% too large on average, and gave moments to 13 of 22 that have no magnetic order. Its competing phases and elements may have used any of our builds. Put on one zero, their energies agreed within 0.13 meV per atom in nine of ten, but about one magnetic run in fifty ended in another state."}, "notes": ["The values leave out spin–orbit coupling."], "caution": "Some of these results are doubtful; see the notes after them.", "structure": {"cell": {"a": 5.086, "b": 5.436, "c": 7.281}, "sites": [["Ca", "4e", 0, 0.25, 0.6217], ["Ni", "4c", 0.25, 0.25, 0.25], ["Pt", "4a", 0, 0, 0]], "relaxed_in": "r²SCAN", "starting_structure": "a calculated one from the Open Quantum Materials Database"}, "values": {"magnetic_order": "none", "kind_of_order_is_decided_in_this_method": true, "net_moment_μB_per_formula_unit": 0.0, "list_of_orders": [{"order": "parallel spins (0.3 μB on Ni)", "energy_meV_per_magnetic_atom": -5.7}, {"order": "no moments", "energy_meV_per_magnetic_atom": 0}]}, "ground_state": {"method": "r²SCAN", "program": "dft", "energy_above_hull_meV_per_atom": 0}, "notes_on_the_results": {"notes": ["By their coarse meshes of k-points, the list's energies can be several meV off.", "This is the lowest state found from eight collinear starts. The list's distances and energies, per Ni, are from rougher runs with fewer k-points, on the structure relaxed from parallel spins. The differences below zero are too small for those runs to tell, and the lowest had no final run."]}}